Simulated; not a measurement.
{"formula": "SnS2", "space_group": "R-3m", "property": "electronic permittivity and Born charges", "method": {"name": "HSE06 perturbation theory, with the ions held, on the structure from r²SCAN+rVV10", "program": "dft", "known_error": "In our tests of HSE06 on 19 crystals without moments, the electronic permittivity was typically 2% from the measured one, and at worst 35% too low."}, "notes": ["The indices and the reflectance, at normal incidence, hold well below the gap and above the vibrations, and the polarisability is by Clausius and Mossotti's relation. A single permittivity is a mean over directions, and the single index and the reflectance follow from the mean electronic permittivity. The principal indices are listed lowest first, and the birefringence is their spread.", "Tensors have x along a and y in the plane of a and b, and a Born tensor is that of the atom at its site's listed position, with a row for each direction of the field.", "The structure's stability wasn't tested in HSE06.", "The values leave out spin–orbit coupling.", "The remaining notes are on the crystal's structure and ground state.", "A crystal with this formula and space group has been made, but this one began from another, predicted structure, and needn't have the same arrangement of atoms.", "The gap in r²SCAN+rVV10 is typically 20 to 30% too narrow, by our tests."], "caution": "Some of these results are doubtful; see the notes after them.", "structure": {"cell": {"a": 3.661, "c": 18.062}, "sites": [["Sn", "3a", 0, 0, 0], ["S", "6c", 0, 0, 0.2524]], "relaxed_in": "r²SCAN+rVV10", "starting_structure": "a calculated one from the Open Quantum Materials Database"}, "values": {"electronic_permittivity": 6.2, "refractive_index": 2.49, "principal_refractive_indices": [2.116, 2.658, 2.658], "birefringence": 0.542, "reflectance_below_the_gap": 0.182, "electronic_polarisability_Å3_per_formula_unit": 10.6, "electronic_permittivity_tensor": [[7.07, 0, 0], [0, 7.07, 0], [0, 0, 4.48]], "born_charges_e": [{"site": "Sn", "mean": 3.89, "tensor": [[4.98, 0, 0], [0, 4.98, 0], [0, 0, 1.72]]}, {"site": "S", "mean": -1.95, "tensor": [[-2.49, 0, 0], [0, -2.49, 0], [0, 0, -0.86]]}]}, "measured": ["Measured on SnS2 (P-3m1): electronic permittivity 5.7 (along c).", "Measured on SnS2 (P-3m1): electronic permittivity 7.6 (in the basal plane, infrared reflectivity).", "Measured on SnS2 (P-3m1): refractive index 2.16 (at 589 nm, least principal value).", "Measured on SnS2 (CdI2 type, P-3m1): refractive index 2.72 (single crystal, at 2100 nm, in the basal plane, 300 K, reflectivity).", "Measured on SnS2 (CdI2 type, P-3m1): size of the birefringence 0.69 (single crystal, at 690 nm)."], "ground_state": {"method": "r²SCAN+rVV10", "program": "dft", "energy_above_hull_meV_per_atom": 0, "magnetic_order": "none"}, "notes_on_the_results": {"notes": ["Those differ slightly, which adds to the error of any difference between the runs, and can by itself fail a check.", "The field's first k-mesh was too coarse, so HSE06's response is from a finer one.", "Where the gap without exact exchange is narrow or closed, as it is here, HSE06's electronic permittivity can be far off."]}, "run_times": {"this_property": ["HSE06 single point (3 atoms, 64 k-points): 3 s on 16 vCPUs (AMD EPYC).", "HSE06 DFPT permittivity and Born charges with their ground state (3 atoms, 64 k-points): 51 s on 16 vCPUs (AMD EPYC).", "HSE06 DFPT permittivity and Born charges with their ground state (3 atoms, 256 k-points, further k-points of its own for the field's response): 23 s on 16 vCPUs (AMD EPYC).", "Together these used 21 vCPU-minutes."]}}